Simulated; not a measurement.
{"fragment": "CH3CH2CH2CH", "formula": "C4H8", "face": "Ni(111)", "about": "Part of a network of reactions for the thermal atomic layer deposition of Ni on itself. The slab was cut from the crystal at rev-vdW-DF2's lattice (a = 3.497 Å), and is 6.1 Å thick, with its lowest 50% of atoms held. It's a magnet in rev-vdW-DF2, with up to 0.7 μB on an atom, and the learned potentials that proposed its structures take no spin. In rev-vdW-DF2's tests of this slab with Cl, CO and an adatom, a finer k-mesh than the energies' moved an energy of adsorption by up to 0.01 eV (0.8%), a wider cell (where the site was the same) by 0.007 eV (0.4%), and more held layers by 0.01 eV (0.6%), where the percentages are of those energies' mean size. r²SCAN+rVV10 makes the clean slab a stronger magnet than rev-vdW-DF2 does (0.81 μB an atom against 0.65), and can stand apart on it: counted from CH₄ and H₂, it puts a C atom 0.48 eV higher, against at most 0.13 on the pure metals without spin.", "method": "Plane-wave PAW DFT. rev-vdW-DF2 made the structures and vibrations, from starts that learned potentials proposed, and r²SCAN+rVV10, optB88-vdW and RPBE are single points on those structures. optB88-vdW is close kin to rev-vdW-DF2, so their agreement shows little, and RPBE has no dispersion, so it binds large fragments too weakly. A star marks what is adsorbed. Each fragment is alone in its cell on a clean face, where a film that grows is crowded and rough. Energies are electronic, with no zero-point energy unless they say so. The slab is Ni64, with its lowest 32 atoms held, in a cell of 0.85 nm² by 25 Å, with a dipole correction. Its k-mesh is 2×2 shifted for structures and 3×3 shifted for energies, which are extrapolated from a Gaussian smearing of 0.2 eV. Each energy had a search for lower electronic states. rev-vdW-DF2's also tested for a magnet, and the other methods have spin only where it found one. Free molecules and solids were relaxed in rev-vdW-DF2 too, in cells and meshes of their own, and each method has one cutoff for them and the slab. Atoms count as bonded within 1.22 times the sum of their covalent radii plus 0.1 Å, and hollows of different stacking aren't told apart. Wavenumbers are with the slab held still, so by the reduced mass the stretch of a bond to one of its atoms is too low, by up to about half where that atom is much the lighter.", "search": "The learned potential PET-MAD relaxed 112 starts, which were made by docking it at random sites. It then tried 64 changes to the lowest. Another learned potential relaxed 144 more starts. DFT relaxed 5 of the proposed structures.", "known_errors": ["Against 9 binding energies of H, O and small molecules on Ru, Rh and Ir, derived from measurements, the mean absolute error was 0.33 eV (29% of the mean size) in rev-vdW-DF2, 0.49 (43%) in r²SCAN+rVV10, 0.33 (29%) in optB88-vdW and 0.29 (25%) in RPBE. In rev-vdW-DF2, all of them were too strong. RPBE's error is mostly that of NH₃ and two alkanes, which it binds too weakly or not at all. In rev-vdW-DF2, 7 differences between them of over 0.2 eV (0.61 on average) were 25% off, and 100% had the right sign. So rev-vdW-DF2 missed our pass mark (0.2 eV and 25%, with differences under 50% off and 85% right in sign). Trends between faces are barely tested. No measured case had a halogen, a precursor or a large ligand, or was on Mo or a compound.", "A random 75 early fragments were searched again, about three times as hard and from another seed. In rev-vdW-DF2 that found a state over 0.1 eV lower (3% of a mean formation energy) in 6 of them, by at most 0.8 eV. The larger ones among them had had about 50 to 65 starts on PET-MAD, where later ones have 112."], "first_starts_that_became_something_else_on_PET-MAD": {"CH3CH2CH2C* + H*": 16, "cyclo[CH(CH3)CH2CH2]*": 1}, "formation_energy_eV": {"reaction": "4 CH4(g) → CH3CH2CH2CH* + 4 H2(g)", "rev-vdW-DF2": 2.43, "r²SCAN+rVV10": 2.73, "optB88-vdW": 2.45, "RPBE": 3.82, "range": "1.39 eV, 49% of their mean size (0.30 eV without RPBE)", "signs": "agree"}, "in_rev-vdW-DF2": {"bonded": "C to 3 Ni; H to 1 Ni", "bonds_to_the_slab_Å": {"C1–Ni(s)": [1.91, 1.91, 1.99], "H2–Ni(s)": [1.65]}, "own_bonds_Å": {"C1–H2": 1.19, "C1–C3": 1.52, "C3–C6": 1.54, "C6–C9": 1.53}, "bader_charge_e": -0.31, "bader_charges_e": {"C1": -0.41, "C3": 0.06, "C6": 0.05, "C9": 0.02}, "work_function_eV": {"clean": 5.33, "with_it": 4.65}, "d_band_centre_of_the_bonded_atoms_when_clean_eV": -1.46, "moment_of_the_cell_μB": {"clean": 41.45, "with_it": 40.23}, "largest_move_of_a_slab_atom_Å": 0.09, "wavenumbers_cm-1": "55 73 99 139 181 240 307 361 410 495 598 751 831 857 966 1035 1046 1055 1190 1223 1275 1320 1363 1409 1422 1441 1447 1510 2067 2890 2911 2919 2953 2955 2978 3005", "poses_and_their_eV_above_it_on_the_structures_mesh": [["C to 3 Ni; H to 1 Ni", 0.0], ["C to 3 Ni; H to 1 Ni", 0.02]], "structure_Å": "C1 0.00 0.00 1.37; H2 -1.00 0.57 1.67; C3 0.54 -0.36 2.75; H4 0.54 0.55 3.38; H5 1.59 -0.69 2.65; C6 -0.26 -1.47 3.46; H7 -0.19 -2.39 2.86; H8 0.24 -1.68 4.42; C9 -1.73 -1.12 3.71; H10 -1.83 -0.17 4.25; H11 -2.22 -1.90 4.30; H12 -2.30 -1.04 2.76; Ni(s) -0.03 -1.39 0.06; Ni(s) -1.29 0.76 0.06; Ni(s) 1.20 0.75 0.09"}, "run_times": ["a search for a fragment's poses with the learned potential PET-MAD (76 atoms): 776 s on 16 vCPUs (Intel Xeon).", "relaxations with a learned potential, and not DFT (76 atoms): 16 s on one shared H100.", "rev-vdW-DF2 relaxation of a slab, 6 runs (64 to 76 atoms): 78 to 696 s each on 16 vCPUs (AMD EPYC, Intel Xeon).", "rev-vdW-DF2 single point on a slab, with a search for lower electronic states, 3 runs (64 to 76 atoms): 123 to 237 s each on 16 vCPUs (AMD EPYC).", "r²SCAN+rVV10 single point on a slab, with a search for lower electronic states, 2 runs (64 to 76 atoms): 859 to 1,036 s each on 16 vCPUs (AMD EPYC, Intel Xeon).", "optB88-vdW single point on a slab, with a search for lower electronic states, 2 runs (64 to 76 atoms): 453 to 463 s each on 16 vCPUs (Intel Xeon).", "RPBE single point on a slab, with a search for lower electronic states, 2 runs (64 to 76 atoms): 137 to 187 s each on 16 vCPUs (AMD EPYC, Intel Xeon).", "rev-vdW-DF2 force constants of an adsorbate by finite differences in the DFT code, 2 runs (76 atoms): 854 to 2,249 s each on 16 vCPUs (AMD EPYC, Intel Xeon)."]}